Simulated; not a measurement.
{"material": "La₀.₅Bi₀.₅Al₀.₇₅Sc₀.₂₅O₃/BaTiO₃ on SrTiO₃(001)", "family": "junctions of perovskite oxides", "design": {"substrate": "SrTiO3", "face": "001", "first": "La0.5Bi0.5Al0.75Sc0.25O3", "second": "BaTiO3"}, "junction": "La₀.₅Bi₀.₅Al₀.₇₅Sc₀.₂₅O₃/BaTiO₃ on SrTiO₃(001)", "structure": "perovskite", "substrate": "SrTiO₃", "face": "(001)", "method": {"program": "dft", "version": "0.2.0 for most permittivities and relaxations of superlattices", "settings": "PAW at 520 eV. Each layer is relaxed in r²SCAN as a strained bulk crystal. Its band edges are those of a dielectric-dependent hybrid, which is PBE0 with its share of exact exchange set once to the inverse of the layer's electronic permittivity in r²SCAN. r²SCAN adds the shifts from a finer k-mesh and from spin–orbit coupling. The potentials at the atoms of an r²SCAN superlattice line up the two layers, whose middles are held while the interfaces relax, and the barriers are the mean of its two interfaces'."}, "check_against_measurements": {"summary": "The barrier for holes was compared with five measured junctions (Schafranek et al., 2011; Treske et al., 2015; Baniecki et al., 2017; Kim et al., 2019; Hoffmann et al., 2026), which are too few for a verdict. Two of the five are photoemission values that their authors think 0.3 and 0.4 eV too small, and two more junctions were left out since laboratories disagree. Its mean error was 0.58 eV in a value, more than the measured values' mean size of 0.34 eV, and 0.43 eV in a change between two junctions, which beats predicting no change (0.73 eV) only through one of the five. Two barriers calculated as 1.1 eV were measured as 0.16 and 0.30 eV, and one calculated as −0.54 eV as 0.15 eV. HSE06, which hadn't been chosen beforehand, did better on the same five, with 0.37 eV in a value and 0.16 eV in a change. The barrier for electrons did worse than predicting no change, with a mean error of 1.2 eV on six junctions, whose values were derived from valence offsets and gaps, or from tunnelling fits that their authors call underestimates (Kim et al., 2017 and 2019; Cho et al., 2021). Alloys and the gaps are unchecked.", "properties": {"barrier for holes": {"bar": "missed, with too few cases, an error in a change of 0.43 eV, against a bar of 0.35 and 0.73 for predicting no change, and an error in a value of 0.58 eV, against a bar of 0.17", "least_change_taken_as_resolved": "0.75 eV"}}, "failed": {"barrier for electrons": "an error in a change of 0.83 eV, against a bar of 0.13 and 0.27 for predicting no change"}}, "warnings": "An alloy is one small ordered cell, the interfaces are undoped, and the atoms don't vibrate. Whether a layer could be grown, or would relax its strain, separate or take another structure, is untested. Each bulk layer keeps a centre of inversion, so a ferroelectric is calculated unpolarised. The superlattice's free planes can polarise. In five junctions with a titanate, barring their moves in the plane changed the r²SCAN line-up by up to 0.05 eV. Relaxed in the DFT code's r²SCAN, eleven alloys' lattice constants lay from 0.1% below to 0.8% above the interpolated ones, so an alloy's strains can be out by that much. Two B cations in equal amounts are in rock-salt order, whose gap may be far from a random alloy's. The layers share an AO plane at one interface and a BO₂ plane at the other, and the barriers are the mean of the two. Those planes leave no charge even where the cations' valences differ, so any electron gas is left out.", "definitions": "The barrier for electrons is the second layer's conduction edge less the first's, and that for holes is the first's valence edge less the second's. Of the four methods, the last is the result, and the only one that the check against measurements speaks of. The substrate only sets the lattice in the plane. Strain is positive under tension, against a lattice that in an alloy is interpolated linearly between calculated ones.", "barriers_from_the_first_layer_into_the_second_eV": {"r²SCAN": {"electrons": -2.026, "holes": 0.208}, "HSE06": {"electrons": -1.831, "holes": 0.368}, "dielectric-dependent hybrid": {"electrons": -1.939, "holes": 0.17}, "that hybrid with spin–orbit coupling": {"electrons": -1.187, "holes": 0.158}}, "calculated_alignment": "staggered (type II)", "layers": [{"material": "La₀.₅Bi₀.₅Al₀.₇₅Sc₀.₂₅O₃", "is_an_ordered_model_of_an_alloy": true, "strains_along_the_cell_vectors_in_the_plane_percent": [1.43, 1.43], "principal_strains_in_the_plane_percent": [1.43, 1.43], "strain_along_the_growth_percent": -0.56, "mean_bonds_A": {"Al–O": 1.932, "Sc–O": 2.077}, "mean_B_O_B_angles_degrees": {"in the plane": 161.8, "across the plane": 160.5}, "electronic_permittivity_r2scan": 5.11, "share_of_exact_exchange": 0.196, "orbitals_of_the_edges_r2scan": {"valence": {"O 2p": 0.82, "Al 3p": 0.008, "La 5d": 0.006, "Bi 6s": 0.135, "Bi 6p": 0.017}, "conduction": {"O 2s": 0.102, "O 2p": 0.106, "Al 3p": 0.022, "Sc 3d": 0.126, "La 5s": 0.007, "La 6s": 0.026, "La 5d": 0.022, "La 4f": 0.019, "Bi 6p": 0.562}}, "gap_eV": {"r²SCAN": 3.975, "HSE06": 4.685, "dielectric-dependent hybrid": 4.983, "that hybrid with spin–orbit coupling": 4.232}, "structure_before_relaxing_A": {"symbols": ["O", "O", "O", "O", "O", "O", "O", "O", "O", "O", "O", "O", "Al", "Al", "Al", "Sc", "La", "Bi", "La", "Bi"], "cell": [[5.524, 0.0, 0.0], [0.0, 5.524, 0.0], [0.0, 0.0, 7.636562]], "positions": [[1.2429, 1.5191, -0.190909], [4.0049, 1.2429, 0.190909], [1.5191, 4.2811, -0.190909], [4.2811, 4.0049, 0.190909], [0.276207, 0.0, 1.909141], [2.485793, 2.762, 1.909141], [1.2429, 1.5191, 4.00919], [4.0049, 1.2429, 3.627372], [1.5191, 4.2811, 4.00919], [4.2811, 4.0049, 3.627372], [-0.276207, 0.0, 5.727422], [3.038207, 2.762, 5.727422], [0.0, 0.0, 0.0], [2.762, 2.762, 0.0], [0.0, 0.0, 3.818281], [2.762, 2.762, 3.818281], [2.762, 0.0, 1.909141], [0.0, 2.762, 1.909141], [2.762, 0.0, 5.727422], [0.0, 2.762, 5.727422]]}, "structure_after_relaxing_A": {"symbols": ["O", "O", "O", "O", "O", "O", "O", "O", "O", "O", "O", "O", "Al", "Al", "Al", "Sc", "La", "Bi", "La", "Bi"], "cell": [[5.524, 0.0, 0.0], [0.0, 5.524, 0.0], [0.046975, 0.029077, 7.658612]], "positions": [[1.457453, 1.370499, 7.490099], [4.145931, 1.35724, 0.226715], [1.425043, 4.195837, 7.431897], [4.113521, 4.182578, 0.168513], [0.293114, 0.145012, 1.901471], [2.431807, 2.794572, 1.813347], [1.060601, 1.602735, 3.981148], [3.960946, 1.058535, 3.62291], [1.610029, 4.494542, 4.035703], [4.510374, 3.950342, 3.677464], [5.277861, -0.115936, 5.757142], [3.139168, 2.758505, 5.845266], [0.0, -0.0, -0.0], [2.762, 2.762, 0.0], [0.023487, 0.014538, 3.829306], [2.785487, 2.776538, 3.829306], [2.793592, -0.082612, 1.840218], [0.103492, 2.440839, 1.904151], [2.777383, 0.111689, 5.818394], [-0.056517, 3.112238, 5.754461]]}}, {"material": "BaTiO₃", "is_an_ordered_model_of_an_alloy": false, "strains_along_the_cell_vectors_in_the_plane_percent": [-2.21, -2.21], "principal_strains_in_the_plane_percent": [-2.21, -2.21], "strain_along_the_growth_percent": 1.7, "mean_bonds_A": {"Ti–O": 1.979}, "mean_B_O_B_angles_degrees": {"in the plane": 180.0, "across the plane": 180.0}, "electronic_permittivity_r2scan": 6.0, "share_of_exact_exchange": 0.167, "orbitals_of_the_edges_r2scan": {"valence": {"O 2p": 1.0}, "conduction": {"Ti 3d": 1.0}}, "gap_eV": {"r²SCAN": 2.156, "HSE06": 3.223, "dielectric-dependent hybrid": 3.214, "that hybrid with spin–orbit coupling": 3.203}, "structure_before_relaxing_A": {"symbols": ["O", "O", "O", "O", "O", "O", "O", "O", "O", "O", "O", "O", "Ti", "Ti", "Ti", "Ti", "Ba", "Ba", "Ba", "Ba"], "cell": [[5.524, 0.0, 0.0], [0.0, 5.524, 0.0], [0.0, 0.0, 8.095968]], "positions": [[1.2429, 1.5191, -0.202422], [4.0049, 1.2429, 0.202422], [1.5191, 4.2811, -0.202422], [4.2811, 4.0049, 0.202422], [0.276169, 0.0, 2.023992], [2.485831, 2.762, 2.023992], [1.2429, 1.5191, 4.250406], [4.0049, 1.2429, 3.845562], [1.5191, 4.2811, 4.250406], [4.2811, 4.0049, 3.845562], [-0.276169, 0.0, 6.071976], [3.038169, 2.762, 6.071976], [0.0, 0.0, 0.0], [2.762, 2.762, 0.0], [0.0, 0.0, 4.047984], [2.762, 2.762, 4.047984], [2.762, 0.0, 2.023992], [0.0, 2.762, 2.023992], [2.762, 0.0, 6.071976], [0.0, 2.762, 6.071976]]}, "structure_after_relaxing_A": {"symbols": ["O", "O", "O", "O", "O", "O", "O", "O", "O", "O", "O", "O", "Ti", "Ti", "Ti", "Ti", "Ba", "Ba", "Ba", "Ba"], "cell": [[5.524, 0.0, 0.0], [0.0, 5.524, 0.0], [0.0, 0.0, 8.123792]], "positions": [[1.380992, 1.381013, 8.123798], [4.142992, 1.380987, -5e-06], [1.381008, 4.143013, 8.123798], [4.143008, 4.142987, -5e-06], [5e-06, 1.4e-05, 2.030948], [2.761995, 2.762014, 2.030948], [1.380992, 1.381013, 4.061891], [4.142992, 1.380987, 4.061901], [1.381008, 4.143013, 4.061891], [4.143008, 4.142987, 4.061901], [5.523995, -1.4e-05, 6.092844], [2.762005, 2.761986, 6.092844], [0.0, 0.0, 0.0], [2.762, 2.762, 0.0], [0.0, 0.0, 4.061896], [2.762, 2.762, 4.061896], [2.76201, 2.3e-05, 2.030948], [-1e-05, 2.762023, 2.030948], [2.76199, -2.3e-05, 6.092844], [1e-05, 2.761977, 6.092844]]}}], "superlattice": {"thicknesses_A": {"BaTiO₃": 22.3, "La₀.₅Bi₀.₅Al₀.₇₅Sc₀.₂₅O₃": 24.9}, "atoms_held": [1, 3, 6, 8, 11, 14, 17, 20, 23, 26, 29, 31, 34, 36, 39, 42, 45, 48, 51, 53, 56, 59, 63, 66, 70, 73, 76, 79, 82, 85, 89, 92, 95, 98, 102, 105, 108, 111, 115, 118], "structure_before_relaxing_A": {"symbols": ["O", "O", "O", "O", "O", "O", "O", "O", "O", "O", "O", "O", "O", "O", "O", "O", "O", "O", "O", "O", "O", "O", "O", "O", "O", "O", "O", "O", "O", "O", "O", "O", "O", "Ti", "Ti", "Ti", "Ti", "Ti", "Ti", "Ti", "Ti", "Ti", "Ti", "Ti", "Ba", "Ba", "Ba", "Ba", "Ba", "Ba", "Ba", "Ba", "Ba", "Ba", "Ba", "O", "O", "O", "O", "O", "O", "O", "O", "O", "O", "O", "O", "O", "O", "O", "O", "O", "O", "O", "O", "O", "O", "O", "O", "O", "O", "O", "O", "O", "O", "O", "O", "O", "O", "O", "O", "O", "O", "O", "Al", "Al", "Al", "Al", "Al", "Al", "Al", "Al", "Al", "Al", "Sc", "Sc", "Sc", "La", "La", "La", "Bi", "Bi", "Bi", "La", "La", "La", "La", "Bi", "Bi", "Bi"], "cell": [[5.524, 0.0, 0.0], [0.0, 5.524, 0.0], [0.152669, 0.0945, 47.230917]], "positions": [[1.380992, 1.381013, 6e-06], [1.380992, 1.381013, 8.123798], [1.380992, 1.381013, 16.24759], [4.142992, 1.380987, 8.123787], [4.142992, 1.380987, 16.247579], [1.381008, 4.143013, 6e-06], [1.381008, 4.143013, 8.123798], [1.381008, 4.143013, 16.24759], [4.143008, 4.142987, 8.123787], [4.143008, 4.142987, 16.247579], [5.524005, 5.524014, 2.030948], [5.524005, 5.524014, 10.15474], [5.524005, 5.524014, 18.278532], [2.761995, 2.762014, 2.030948], [2.761995, 2.762014, 10.15474], [2.761995, 2.762014, 18.278532], [1.380992, 1.381013, 4.061891], [1.380992, 1.381013, 12.185683], [1.380992, 1.381013, 20.309475], [4.142992, 1.380987, 4.061901], [4.142992, 1.380987, 12.185693], [4.142992, 1.380987, 20.309485], [1.381008, 4.143013, 4.061891], [1.381008, 4.143013, 12.185683], [1.381008, 4.143013, 20.309475], [4.143008, 4.142987, 4.061901], [4.143008, 4.142987, 12.185693], [4.143008, 4.142987, 20.309485], [5.523995, 5.523986, 6.092844], [5.523995, 5.523986, 14.216636], [2.762005, 2.761986, 6.092844], [2.762005, 2.761986, 14.216636], [2.762005, 2.761986, 22.340428], [0.0, 0.0, -0.0], [5.524, 5.524, 8.123792], [5.524, 5.524, 16.247584], [2.762, 2.762, 8.123792], [2.762, 2.762, 16.247584], [5.524, 5.524, 4.061896], [5.524, 5.524, 12.185688], [5.524, 5.524, 20.30948], [2.762, 2.762, 4.061896], [2.762, 2.762, 12.185688], [2.762, 2.762, 20.30948], [2.76201, 5.524023, 2.030948], [2.76201, 5.524023, 10.15474], [2.76201, 5.524023, 18.278532], [5.52399, 2.762023, 2.030948], [5.52399, 2.762023, 10.15474], [5.52399, 2.762023, 18.278532], [2.76199, 5.523977, 6.092844], [2.76199, 5.523977, 14.216636], [5.52401, 2.761977, 6.092844], [5.52401, 2.761977, 14.216636], [5.52401, 2.761977, 22.340428], [1.422222, 1.348691, 24.086568], [1.469197, 1.377768, 31.74518], [1.516172, 1.406845, 39.403792], [4.157675, 1.364509, 24.481796], [4.20465, 1.393586, 32.140408], [4.251625, 1.422663, 39.79902], [4.145931, 1.35724, 0.226715], [1.389812, 4.174029, 24.028366], [1.436787, 4.203106, 31.686978], [1.483762, 4.232183, 39.34559], [4.125265, 4.189847, 24.423594], [4.17224, 4.218924, 32.082206], [4.219215, 4.248001, 39.740818], [4.113521, 4.182578, 0.168513], [0.304858, 0.152281, 26.156552], [0.351833, 0.181358, 33.815164], [0.398808, 0.210435, 41.473776], [2.443551, 2.801841, 26.068428], [2.490526, 2.830918, 33.72704], [2.537501, 2.859995, 41.385652], [1.072345, 1.610004, 28.236229], [1.11932, 1.639081, 35.894841], [1.166295, 1.668158, 43.553453], [3.97269, 1.065804, 27.877991], [4.019665, 1.094881, 35.536603], [4.06664, 1.123958, 43.195215], [1.621773, 4.501811, 28.290784], [1.668748, 4.530888, 35.949396], [1.715723, 4.559965, 43.608008], [4.522118, 3.957611, 27.932545], [4.569093, 3.986688, 35.591157], [4.616068, 4.015765, 43.249769], [5.24263, 5.386256, 22.353611], [5.289605, 5.415333, 30.012223], [5.33658, 5.44441, 37.670835], [5.383555, 5.473487, 45.329447], [3.150912, 2.765774, 30.100347], [3.197887, 2.794851, 37.758959], [3.244862, 2.823928, 45.417571], [5.535744, 5.531269, 24.255081], [5.582719, 5.560346, 31.913693], [5.629694, 5.589423, 39.572305], [2.773744, 2.769269, 24.255081], [2.820719, 2.798346, 31.913693], [2.867694, 2.827423, 39.572305], [2.762, 2.762, -0.0], [5.559231, 5.545807, 28.084387], [5.606206, 5.574884, 35.742999], [5.653181, 5.603961, 43.401611], [2.797231, 2.783807, 28.084387], [2.844206, 2.812884, 35.742999], [2.891181, 2.841961, 43.401611], [2.805336, 5.448657, 26.095299], [2.852311, 5.477734, 33.753911], [2.899286, 5.506811, 41.412523], [0.115236, 2.448108, 26.159232], [0.162211, 2.477185, 33.817844], [0.209186, 2.506262, 41.476456], [2.742152, 0.089881, 22.414863], [2.789127, 0.118958, 30.073475], [2.836102, 0.148035, 37.732087], [2.883077, 0.177112, 45.390699], [5.479227, 3.119507, 30.009542], [5.526202, 3.148584, 37.668154], [5.573177, 3.177661, 45.326766]]}, "structure_after_relaxing_A": {"symbols": ["O", "O", "O", "O", "O", "O", "O", "O", "O", "O", "O", "O", "O", "O", "O", "O", "O", "O", "O", "O", "O", "O", "O", "O", "O", "O", "O", "O", "O", "O", "O", "O", "O", "Ti", "Ti", "Ti", "Ti", "Ti", "Ti", "Ti", "Ti", "Ti", "Ti", "Ti", "Ba", "Ba", "Ba", "Ba", "Ba", "Ba", "Ba", "Ba", "Ba", "Ba", "Ba", "O", "O", "O", "O", "O", "O", "O", "O", "O", "O", "O", "O", "O", "O", "O", "O", "O", "O", "O", "O", "O", "O", "O", "O", "O", "O", "O", "O", "O", "O", "O", "O", "O", "O", "O", "O", "O", "O", "O", "Al", "Al", "Al", "Al", "Al", "Al", "Al", "Al", "Al", "Al", "Sc", "Sc", "Sc", "La", "La", "La", "Bi", "Bi", "Bi", "La", "La", "La", "La", "Bi", "Bi", "Bi"], "cell": [[5.524, 0.0, 0.0], [0.0, 5.524, 0.0], [0.152669, 0.0945, 47.230917]], "positions": [[1.436066, 1.35439, -0.074895], [1.380992, 1.381013, 8.123798], [1.377373, 1.386707, 16.254206], [4.142992, 1.380987, 8.123787], [4.140455, 1.385599, 16.260641], [1.429098, 4.128759, -0.100575], [1.381008, 4.143013, 8.123798], [1.379189, 4.145251, 16.250663], [4.143008, 4.142987, 8.123787], [4.141726, 4.143351, 16.25851], [5.566717, 5.525665, 2.016903], [5.524005, 5.524014, 10.15474], [5.530825, 5.523759, 18.281244], [2.736769, 2.761053, 2.050249], [2.761995, 2.762014, 10.15474], [2.744151, 2.771976, 18.292235], [1.382446, 1.379821, 4.070536], [1.380992, 1.381013, 12.185683], [1.401267, 1.358442, 20.374657], [4.151015, 1.382074, 4.051907], [4.142992, 1.380987, 12.185693], [4.122176, 1.375516, 20.31063], [1.381647, 4.148291, 4.072894], [1.381008, 4.143013, 12.185683], [1.39792, 4.176309, 20.38799], [4.151017, 4.148586, 4.05141], [4.143008, 4.142987, 12.185693], [4.107954, 4.176146, 20.337315], [5.522929, 5.525762, 6.078152], [5.523995, 5.523986, 14.216636], [2.76691, 2.761896, 6.119801], [2.762005, 2.761986, 14.216636], [2.80698, 2.737383, 22.285812], [-0.006176, 0.077841, 0.101195], [5.524, 5.524, 8.123792], [5.523714, 5.52601, 16.261634], [2.762, 2.762, 8.123792], [2.759022, 2.765337, 16.251536], [5.533828, 5.526002, 4.117842], [5.524, 5.524, 12.185688], [5.518978, 5.536936, 20.350539], [2.764743, 2.759488, 4.002327], [2.762, 2.762, 12.185688], [2.769119, 2.772078, 20.337024], [2.770992, 5.517131, 2.046135], [2.76201, 5.524023, 10.15474], [2.758927, 5.53026, 18.283578], [5.531152, 2.785379, 2.022358], [5.52399, 2.762023, 10.15474], [5.520746, 2.767226, 18.287933], [2.765269, 5.523869, 6.097074], [2.76199, 5.523977, 14.216636], [5.525505, 2.763186, 6.095232], [5.52401, 2.761977, 14.216636], [5.523997, 2.774565, 22.356858], [1.398045, 1.376331, 24.187487], [1.469197, 1.377768, 31.74518], [1.508812, 1.408744, 39.417561], [4.082815, 1.343377, 24.304054], [4.20465, 1.393586, 32.140408], [4.247001, 1.422026, 39.784677], [4.142169, 1.363004, 0.078815], [1.456365, 4.257437, 24.093814], [1.436787, 4.203106, 31.686978], [1.47987, 4.231291, 39.347501], [4.098288, 4.213832, 24.277113], [4.17224, 4.218924, 32.082206], [4.211999, 4.250135, 39.731457], [4.150317, 4.11317, 0.025449], [0.188676, 0.147698, 26.129532], [0.351833, 0.181358, 33.815164], [0.367427, 0.2009, 41.465403], [2.502294, 2.812378, 26.047013], [2.490526, 2.830918, 33.72704], [2.549491, 2.855522, 41.380349], [1.055324, 1.613083, 28.14758], [1.11932, 1.639081, 35.894841], [1.152288, 1.67417, 43.507069], [3.932784, 1.035863, 27.916972], [4.019665, 1.094881, 35.536603], [4.05162, 1.100354, 43.235053], [1.616725, 4.503561, 28.252216], [1.668748, 4.530888, 35.949396], [1.758849, 4.586446, 43.55259], [4.532295, 3.940463, 27.953637], [4.569093, 3.986688, 35.591157], [4.629782, 3.995682, 43.295097], [5.425737, 5.549229, 22.282233], [5.305951, 5.416004, 30.008288], [5.33658, 5.44441, 37.670835], [5.483264, 5.465633, 45.297499], [3.140968, 2.772465, 30.096406], [3.197887, 2.794851, 37.758959], [3.174857, 2.813757, 45.420118], [5.539592, 5.490997, 24.21898], [5.582719, 5.560346, 31.913693], [5.620516, 5.586297, 39.567781], [2.772143, 2.785389, 24.198495], [2.820719, 2.798346, 31.913693], [2.87642, 2.827357, 39.569574], [2.762844, 2.774875, 0.061593], [5.535504, 5.53752, 28.066609], [5.606206, 5.574884, 35.742999], [5.668607, 5.597331, 43.381435], [2.825747, 2.786924, 28.072136], [2.844206, 2.812884, 35.742999], [2.869455, 2.829574, 43.40017], [2.808938, 5.457382, 26.043202], [2.852311, 5.477734, 33.753911], [2.898404, 5.506696, 41.416927], [0.212258, 2.426299, 26.142367], [0.162211, 2.477185, 33.817844], [0.230795, 2.500466, 41.460742], [2.774362, 0.023663, 22.390617], [2.7859, 0.114837, 30.061033], [2.836102, 0.148035, 37.732087], [2.881318, 0.153339, 45.400752], [5.474402, 3.131861, 30.001821], [5.526202, 3.148584, 37.668154], [5.48018, 3.17686, 45.338042]]}}, "run_times": ["r²SCAN relaxation of a strained layer in the DFT code, 4 runs (20 atoms): 35 to 235 s each on 16 vCPUs (AMD EPYC, Intel Xeon).", "r²SCAN bands and permittivity of a strained layer in the DFT code, 2 runs (20 atoms): 29 to 211 s each on 16 vCPUs (AMD EPYC, Intel Xeon).", "r²SCAN, HSE06, dielectric-dependent hybrid and spin–orbit levels of a strained layer in the DFT code, 2 runs (20 atoms): 61 to 265 s each on 16 vCPUs (AMD EPYC).", "r²SCAN relaxation of the superlattice (120 atoms): 746 s on 16 vCPUs (Intel Xeon)."]}